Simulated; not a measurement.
{"formula": "BaHgSnS4", "space_group": "Pnn2", "property": "band gap", "method": {"name": "HSE06, without phonons or spin–orbit coupling, but for the values that name the coupling", "program": "dft", "known_error": "In our tests on 150 semiconductors to which it gave 1 to 4 eV, HSE06 missed the measured gap by 0.3 eV on average, and was up to about 1 eV too narrow in ionic ones."}, "notes": ["The change that spin–orbit coupling makes to the gap is from HSE06 made self-consistent with it."], "caution": "The crystal's structure or ground state is in some doubt; see the notes after the results.", "structure": {"cell": {"a": 10.795, "b": 10.88, "c": 6.637}, "sites": [["Ba", "2a", 0, 0, 0.0314], ["Ba", "2b", 0, 0.5, 0], ["Hg", "4c", 0.1754, 0.1971, 0.5523], ["Sn", "4c", 0.2114, 0.7622, 0.5316], ["S", "4c", 0.0495, 0.756, 0.769], ["S", "4c", 0.0964, 0.2567, 0.2299], ["S", "4c", 0.2267, 0.5798, 0.3182], ["S", "4c", 0.2346, 0.9279, 0.3041]], "relaxed_in": "r²SCAN+rVV10", "starting_structure": "a measured one from the Crystallography Open Database"}, "values": {"band_gap_eV": 2.98, "gap_type": "direct", "valence_top_at": "Γ", "conduction_bottom_at": "Γ", "least_direct_gap_eV": 2.98, "band_gap_with_spin_orbit_eV": 2.96, "least_direct_gap_with_spin_orbit_eV": 2.96}, "measured": ["Measured on BaHgSnS4 (Ama2): band gap 2.77 eV (powder)."], "ground_state": {"method": "r²SCAN+rVV10", "program": "dft", "energy_above_hull_meV_per_atom": 3, "band_gap_eV": 2.35, "band_gap_with_spin_orbit_eV": 2.34, "magnetic_order": "none"}, "notes_on_the_results": {"notes": ["The remaining notes are on the crystal's structure and ground state.", "The crystal's relaxation moved far from the starting structure."]}, "run_times": {"this_property": ["HSE06 single point with band energies (28 atoms, 12 k-points, bands at 6 k-points): 41 s on 32 vCPUs (AMD EPYC).", "HSE06 single point (28 atoms, 8 k-points): 33 s on 32 vCPUs (Intel Xeon).", "HSE06+SOC single point (28 atoms, 8 k-points): 2.5 min on 32 vCPUs (Intel Xeon).", "Together these used 2.0 vCPU-hours."]}}